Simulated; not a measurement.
{"formula": "Rb2KPu3O12", "space_group": "R-3m", "property": "magnetic ground state among collinear orders", "method": {"name": "r²SCAN", "program": "dft", "known_error": "On compounds of Ce, Yb and the actinides in our tests, it told rightly whether a magnet has a net moment or is an antiferromagnet in 29 of 41, and gave moments to 30 of 43 that have no magnetic order."}, "notes": ["The moments are spins alone, and a site's is that within a sphere whose radius is about 0.4 of its atom's shortest bond.", "A label such as O1 counts that element's sites, in the structure's order.", "The values with spin–orbit coupling rest on a further run, with no atom moved and the spins started along c. All the others leave it out. A small change in an actinide's spin doesn't show that the coupling matters little.", "A partly filled 5f shell has several states in r²SCAN, and a calculation can end in one that is up to 0.1 eV per atom above the lowest, with another gap and another ranking of the magnetic orders.", "The moments on plutonium are the spins alone, without the orbital moment, which opposes the spin and is usually as large or larger. The real moments on plutonium, and their order, may be quite different, or they may vanish.", "r²SCAN puts the filled 5f levels of plutonium too high and the empty ones too low, so the real gap may be much wider than r²SCAN's, as it was by 1.5 to 2 eV in our tests of three dioxides.", "With spin–orbit coupling a gap in r²SCAN is usually too narrow, so it needn't be nearer the real one than the gap without."], "caution": "Some of these results are doubtful; see the notes after them.", "values": {"magnetic_order": "ferrimagnetic", "kind_of_order_is_decided_in_this_method": false, "net_moment_μB_per_formula_unit": 1.0, "magnetisation_T": 0.037, "site_moments_μB": {"Pu": [0.99, -1.0], "O1": [-0.01, -0.08], "O2": [0.04, -0.04]}, "with_spin_orbit": {"sizes_of_spin_moments_μB": {"Pu": 0.95}, "net_spin_moment_μB_per_formula_unit": 0.97}, "without_it_on_the_same_k_points": {"sizes_of_spin_moments_μB": {"Pu": 1.0}, "net_spin_moment_μB_per_formula_unit": 1.0}, "list_of_orders": [{"order": "the ground state's order (spins opposed in 2/3 of the Pu–Pu pairs at 3.96 Å, 2/3 at 6.24 Å and 2/3 at 6.86 Å)", "energy_meV_per_magnetic_atom": -7.4}, {"order": "spins opposed in 2/3 of the Pu–Pu pairs at 3.96 Å, 1/3 at 6.24 Å and 2/3 at 6.86 Å", "energy_meV_per_magnetic_atom": -7.4}, {"order": "spins opposed in 2/3 of the Pu–Pu pairs at 3.96 Å, 1/3 at 6.24 Å and 1/3 at 6.86 Å", "energy_meV_per_magnetic_atom": -7.0}, {"order": "spins opposed in none of the Pu–Pu pairs at 3.96 Å, all at 6.24 Å and none at 6.86 Å", "energy_meV_per_magnetic_atom": 0.0}, {"order": "parallel spins", "energy_meV_per_magnetic_atom": 0}]}, "structure": {"cell": {"a": 7.919, "c": 17.404}, "sites": [["Rb", "6c", 0, 0, 0.3939], ["K", "3a", 0, 0, 0], ["Pu", "9d", 0.5, 0, 0.5], ["O", "18h", 0.1286, 0.8714, 0.1448], ["O", "18h", 0.1375, 0.8625, 0.733]], "relaxed_in": "r²SCAN", "starting_structure": "a calculated one from the Alexandria database"}, "ground_state": {"method": "r²SCAN", "program": "dft", "energy_above_hull_meV_per_atom": 37}, "notes_on_the_results": {"notes": ["By their coarse meshes of k-points, the list's energies can be several meV off.", "The magnetic order is undecided, since the lowest states are too close to rank with confidence. One of them has opposed spins and no net moment, and the values are for another. Spins are opposed in 2/3 of the Pu–Pu pairs at 3.96 Å.", "This is the lowest state found from six collinear starts. The list's distances and energies, per Pu, are from rougher runs with fewer k-points, on the structure relaxed from parallel spins. With the full k-points, and relaxed only where that promised a gain, this state lies 7.4 meV per Pu below parallel spins. Relaxing this order promised next to no gain, so its structure is the one to which the parallel start relaxed. The list leaves out the state without moments, which lies at +671."]}}